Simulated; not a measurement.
{"formula": "Sr2RhGa7", "space_group": "P-4m2", "property": "electric field gradients and quadrupole couplings", "method": {"name": "r²SCAN", "program": "dft", "known_error": "In our tests on 74 crystals, 83 quadrupole couplings of various elements lay typically 10% from the measured ones, and within 25% four times in five, though small ones can be far off."}, "notes": ["The gradients are for atoms at rest. Vzz is the tensor's principal value of largest size. A coupling is the size of eQVzz/h, for the isotope's tabulated quadrupole moment Q (Stone, IAEA, INDC(NDS)-0833, 2021). A site's number counts its element's sites in the structure's order."], "caution": "Some of these results are doubtful; see the notes after them.", "structure": {"cell": {"a": 4.332, "c": 10.782}, "sites": [["Sr", "2g", 0, 0.5, 0.2473], ["Rh", "1a", 0, 0, 0], ["Ga", "1b", 0.5, 0.5, 0], ["Ga", "1c", 0.5, 0.5, 0.5], ["Ga", "1d", 0, 0, 0.5], ["Ga", "2g", 0, 0.5, 0.6357], ["Ga", "2g", 0, 0.5, 0.8755]], "relaxed_in": "r²SCAN", "starting_structure": "a calculated one from the Alexandria database"}, "values": {"sites": {"Sr": {"Vzz_1e21_V_per_m2": -2.0, "asymmetry": 0.05, "isotope": "87Sr", "quadrupole_coupling_size_MHz": 14.8, "highest_NQR_line_MHz": 2.46}, "Rh": {"Vzz_1e21_V_per_m2": -2.93, "asymmetry": 0.0}, "Ga1": {"Vzz_1e21_V_per_m2": -2.64, "asymmetry": 0.0, "Vzz_axis": "along c", "isotope": "69Ga", "quadrupole_coupling_size_MHz": 10.9, "highest_NQR_line_MHz": 5.45}, "Ga2": {"Vzz_1e21_V_per_m2": -5.64, "asymmetry": 0.0, "Vzz_axis": "along c", "isotope": "69Ga", "quadrupole_coupling_size_MHz": 23.3, "highest_NQR_line_MHz": 11.7}, "Ga3": {"Vzz_1e21_V_per_m2": -5.18, "asymmetry": 0.0, "Vzz_axis": "along c", "isotope": "69Ga", "quadrupole_coupling_size_MHz": 21.4, "highest_NQR_line_MHz": 10.7}, "Ga4": {"Vzz_1e21_V_per_m2": -0.69, "asymmetry": 0.35, "Vzz_axis": "along c (towards a neighbouring Ga)", "isotope": "69Ga", "quadrupole_coupling_size_MHz": 2.84, "highest_NQR_line_MHz": 1.45}, "Ga5": {"Vzz_1e21_V_per_m2": -4.37, "asymmetry": 0.02, "Vzz_axis": "at right angles to c", "isotope": "69Ga", "quadrupole_coupling_size_MHz": 18.1, "highest_NQR_line_MHz": 9.04}}}, "ground_state": {"method": "r²SCAN", "program": "dft", "energy_above_hull_meV_per_atom": 60, "magnetic_order": "none"}, "notes_on_the_results": {"notes": ["At Ga4, a coarser mesh of k-points changes the gradient by 21%.", "By Löwdin's projections, Ga2's p orbital along the axis of Vzz holds 0.77 electrons, and the two across it 0.62 each on average; Ga3's p orbital along the axis of Vzz holds 0.76 electrons, and the two across it 0.62 each on average; Ga5's p orbital along the axis of Vzz holds 0.79 electrons, and the two across it 0.71 each on average. These counts move charge from anions to cations, so they compare only between sites with like neighbours, and to about 0.03 electron. In our tests an imbalance of under 0.2 electron followed the gradient poorly.", "At Sr and Rh, a coarser mesh of k-points may change the gradient by up to a quarter, or by 0.04 × 10²¹ V/m² where it is small."]}, "run_times": {"this_property": ["r²SCAN single point with electric field gradients, 2 runs (10 atoms): 16 s (968 k-points) and 17 s (1,960 k-points) on 16 vCPUs (AMD EPYC).", "r²SCAN single point (10 atoms, 432 k-points): 34 s on 4 vCPUs (AMD EPYC).", "Together these used 11 vCPU-minutes."]}}